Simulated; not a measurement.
{"step": "CH3C(CH)OH* → CH3C(C)OH* + H*", "face": "Cu(111)", "about": "Part of a network of reactions for the thermal atomic layer deposition of Cu on itself. The slab was cut from the crystal at rev-vdW-DF2's lattice (a = 3.608 Å), and is 6.2 Å thick, with its lowest 50% of atoms held. In rev-vdW-DF2's tests of this slab with Cl, CO and an adatom, a finer k-mesh than the energies' moved an energy of adsorption by up to 0.02 eV (1.4%), a wider cell (where the site was the same) by 0.03 eV (2.2%), and more held layers by 0.04 eV (3.0%), where the percentages are of those energies' mean size.", "method": "Plane-wave PAW DFT in our DFT code. rev-vdW-DF2 made the structures and vibrations, from starts that learned potentials proposed, and r²SCAN+rVV10, optB88-vdW and RPBE are single points on those structures. optB88-vdW is close kin to rev-vdW-DF2, so their agreement shows little, and RPBE has no dispersion, so it binds large fragments too weakly. A star marks what is adsorbed. Each fragment is alone in its cell on a clean face, where a film that grows is crowded and rough. Energies are electronic, with no zero-point energy unless they say so. The slab is Cu64, with its lowest 32 atoms held, in a cell of 0.90 nm² by 25 Å, with a dipole correction. Its k-mesh is 2×2 shifted for structures and 4×4 shifted for energies, which are extrapolated from a Gaussian smearing of 0.2 eV. Each energy had a search for lower electronic states. rev-vdW-DF2's also tested for a magnet, and the other methods have spin only where it found one. Wavenumbers are with the slab held still, so by the reduced mass the stretch of a bond to one of its atoms is too low, by up to about half where that atom is much the lighter. Reactants and products are each at their lowest found, and apart, from runs that aren't among those timed here. Atoms count as bonded within 1.22 times the sum of their covalent radii plus 0.1 Å, and hollows of different stacking aren't told apart.", "search": "The learned potential PET-MAD began 18 scans and 40 guesses with the bonds half made, and refined the lowest, which it also tried at 24 other places. Another learned potential climbed from 32 copies of the lowest tops. DFT tried 4 of the lowest paths, and a lower one may exist. Moves between sites and conformers are taken to be faster than the step. One calculator jumped between all these structures, which is the likely cause of any warning on its trajectory's energy.", "known_errors": ["Against 15 barriers of small molecules on Ru, Rh, Ir and NiAl, derived from measurements (three are those of functionals that match molecular beams, one of them RPBE), the mean absolute error was 0.41 eV (46% of the mean size) in rev-vdW-DF2, 0.50 (55%) in r²SCAN+rVV10, 0.35 (39%) in optB88-vdW and 0.16 (18%) in RPBE. On average rev-vdW-DF2 put the 7 from the gas 0.56 eV (77%) too low, the 5 splittings on the surface 0.29 eV (31%) too low and the 3 recombinations 0.28 eV (22%) too high. In rev-vdW-DF2, 29 differences between them of over 0.2 eV (0.87 on average) were 58% off, and 86% had the right sign. So rev-vdW-DF2 missed our pass mark (0.2 eV and 25%, with differences under 50% off and 85% right in sign). RPBE met it. Trends between faces are barely tested. No measured case had a halogen, a precursor or a large ligand, or was on Mo or a silicide.", "A random 162 steps were searched again on PET-MAD alone, about three times as hard and from another seed. In rev-vdW-DF2 its top was over 0.1 eV lower (about 14% of a typical barrier) in 24, and that much higher in 11. Only 10 of the lower ones were converged saddles that lead to the products, and those were at most 0.5 eV lower.", "As a test of the program alone, VASP made r²SCAN+rVV10 single points on the same structures for 1099 steps of smaller fragments without spin. Its barriers differed from our DFT code's by a mean 0.004 eV (0.6% of their mean size), and by at most 0.03."], "outcome": "The top is a saddle that was converged on DFT's forces, with a negative curvature along its mode. DFT relaxations from its two sides gave the structures before and after it. Those could stop at 0.05 eV/Å, so either may be a shelf and no true minimum.", "top_above_the_reactants_eV": {"rev-vdW-DF2": 0.93, "r²SCAN+rVV10": 0.91, "optB88-vdW": 1.0, "RPBE": 1.03, "range": "0.12 eV, 12% of their mean size (0.09 eV without RPBE)"}, "reaction_energy_eV": {"rev-vdW-DF2": 0.24, "r²SCAN+rVV10": 0.15, "optB88-vdW": 0.28, "RPBE": 0.31, "range": "0.16 eV, 65% of their mean size (0.13 eV without RPBE)", "signs": "agree"}, "rates": {"about": "By transition-state theory, at kT/h over the highest in free energy of the top and the two sides, with no tunnelling, diffusion or count of equivalent paths. Where two fragments meet, a constant is per site, and is to be multiplied by both coverages. The adsorbate's atoms vibrate harmonically on a rigid slab, with imaginary modes and those under 50 cm⁻¹ raised to that, which understates the entropy of what is loosely bound.", "°C": [200, 300, 400], "forward": {"rev-vdW-DF2_zero_point_change_to_the_top_eV": -0.14, "rev-vdW-DF2_prefactor_over_the_top_at_300_°C_per_s": "6.6e+12", "log10_rate_constant_per_s": {"rev-vdW-DF2": [4.4, 5.9, 7.0], "r²SCAN+rVV10": [4.6, 6.1, 7.1], "optB88-vdW": [3.7, 5.3, 6.5], "RPBE": [3.3, 5.0, 6.2], "range": [1.3, 1.1, 0.9], "range_without_RPBE": [0.9, 0.8, 0.6]}}, "backward": {"rev-vdW-DF2_zero_point_change_to_the_top_eV": -0.05, "rev-vdW-DF2_prefactor_over_the_top_at_300_°C_per_s": "1.3e+13", "log10_rate_constant_per_s": {"rev-vdW-DF2": [6.2, 7.5, 8.4], "r²SCAN+rVV10": [5.5, 6.9, 7.9], "optB88-vdW": [5.9, 7.3, 8.2], "RPBE": [5.9, 7.2, 8.1], "range": [0.7, 0.6, 0.5], "range_without_RPBE": [0.7, 0.6, 0.5]}}}, "in_rev-vdW-DF2": {"apart": {"CH3C(CH)OH*": "C to 3 Cu", "CH3C(C)OH*": "C to 3 Cu", "H*": "H to 3 Cu"}, "along_the_path": {"before": {"eV_against_the_top_on_the_structures_mesh": -0.9, "parting_C1–H2_Å": 1.12, "bonded": "C to 3 Cu"}, "top": {"eV_against_the_top_on_the_structures_mesh": 0.0, "parting_C1–H2_Å": 1.77, "bonded": "C to 3 Cu; H to 2 Cu"}, "after": {"eV_against_the_top_on_the_structures_mesh": -0.53, "parting_C1–H2_Å": 2.86, "bonded": "C to 3 Cu; H to 3 Cu"}}, "at_the_top": {"bonds_to_the_slab_Å": {"C1–Cu(s)": [1.97, 1.99, 1.99], "H2–Cu(s)": [1.6, 1.81]}, "own_bonds_Å": {"C1–C3": 1.37, "C3–C4": 1.49, "C4–H5": 1.1, "C4–H6": 1.09, "C4–H7": 1.1, "C3–O8": 1.35, "O8–H9": 0.99}, "bader_charge_e": -0.42, "bader_charges_e": {"C1": -0.49, "H2": -0.11, "C3": 0.55, "C4": 0.04, "H5": 0.04, "H6": 0.03, "H7": 0.04, "O8": -1.07, "H9": 0.54}, "work_function_eV": {"clean": 5.02, "with_it": 4.47}, "d_band_centre_of_the_bonded_atoms_when_clean_eV": -2.44, "largest_move_of_a_slab_atom_Å": 0.13, "wavenumbers_cm-1": "844i 35 62 76 94 210 226 316 472 504 533 613 635 895 989 1002 1188 1278 1353 1408 1413 1443 1506 2942 2998 3059 3371", "structure_Å": "C1 0.00 0.00 1.32; H2 0.68 1.63 1.16; C3 -0.30 -0.01 2.66; C4 0.05 1.00 3.69; H5 -0.86 1.33 4.22; H6 0.55 1.87 3.25; H7 0.72 0.55 4.44; O8 -0.99 -1.05 3.19; H9 -1.18 -1.69 2.47; Cu(s) -0.01 -1.54 0.06; Cu(s) -1.38 0.67 0.05; Cu(s) 1.35 0.68 0.06; Cu(s) 0.03 2.90 0.04"}}, "run_times": ["a search for a fragment's poses with the learned potential PET-MAD (73 atoms): 648 s on 16 vCPUs (Intel Xeon).", "a search for a step's saddles with the learned potential PET-MAD (73 atoms): 634 s on 16 vCPUs (Intel Xeon).", "rev-vdW-DF2 search for a saddle and its ends in our DFT code, with the learned potential PET-MAD choosing the steps, 2 runs (73 atoms): 396 to 2,017 s each on 16 vCPUs (AMD EPYC, Intel Xeon).", "rev-vdW-DF2 relaxation of a slab in our DFT code (64 atoms): 33 s on 16 vCPUs (AMD EPYC).", "rev-vdW-DF2 single point on a slab in our DFT code, with a search for lower electronic states, 3 runs (64 to 73 atoms): 22 to 1,573 s each on 16 vCPUs (AMD EPYC, Intel Xeon).", "r²SCAN+rVV10 single point on a slab in our DFT code, with a search for lower electronic states, 2 runs (64 to 73 atoms): 210 to 284 s each on 16 vCPUs (AMD EPYC).", "optB88-vdW single point on a slab in our DFT code, with a search for lower electronic states, 2 runs (64 to 73 atoms): 73 to 222 s each on 16 vCPUs (Intel Xeon).", "RPBE single point on a slab in our DFT code, with a search for lower electronic states, 2 runs (64 to 73 atoms): 50 to 111 s each on 16 vCPUs (AMD EPYC, Intel Xeon).", "searches for saddles and their ends with a learned potential, and not DFT (73 atoms): 19 s on one shared H100.", "rev-vdW-DF2 force constants of an adsorbate by finite differences in our DFT code, 2 runs (73 atoms): 451 to 866 s each on 16 vCPUs (AMD EPYC, Intel Xeon)."]}